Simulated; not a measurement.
{"formula": "BaAl4Se7", "space_group": "Pmn2_1", "property": "refractive index and optical absorption", "method": {"name": "r²SCAN+rVV10 by independent particles, moved to HSE06's gap, without excitons, local fields, phonons or spin–orbit coupling", "program": "dft", "known_error": "In our tests on 54 crystals with direct gaps over 1.2 eV, it missed the refractive index measured below the gap by 3% on average, while Abbe numbers were about a quarter too high, and absorption near the edge was often only half the measured."}, "notes": ["The onsets share the error of HSE06's gap. In our tests on 150 semiconductors to which it gave 1 to 4 eV, HSE06 missed the measured gap by 0.3 eV on average, and was up to about 1 eV too narrow in ionic ones.", "The remaining notes are on the crystal's structure and ground state.", "The gap in r²SCAN+rVV10 is typically 20 to 30% too narrow, by our tests."], "values": {"refractive_index_at_long_wavelengths": 2.35, "electronic_permittivity": 5.53, "refractive_index_at_589_nm": 2.47, "refractive_index_at_589_nm_by_polarisation": {"along a": 2.49, "along b": 2.46, "along c": 2.45}, "birefringence_at_long_wavelengths": 0.036, "birefringence_at_589_nm": 0.041, "abbe_number": 16, "onset_of_direct_absorption_at_1_per_μm_eV": 3.72, "onset_above_band_gap_eV": 0.44, "onset_of_direct_absorption_at_10_per_μm_eV": 4.11, "direct_absorption_at_589_nm_per_μm": 0, "efficiency_of_an_ideal_solar_cell_0.5_μm_thick_by_direct_absorption_percent": 0.5}, "structure": {"cell": {"a": 15.454, "b": 6.515, "c": 6.191}, "sites": [["Ba", "2a", 0, 0.1526, 0], ["Al", "4b", 0.1199, 0.6695, 0.3723], ["Al", "4b", 0.2485, 0.1845, 0.3896], ["Se", "2a", 0, 0.8634, 0.4939], ["Se", "4b", 0.1138, 0.3234, 0.4862], ["Se", "4b", 0.1152, 0.6887, 0.9894], ["Se", "4b", 0.2452, 0.1744, 0.9951]], "relaxed_in": "r²SCAN+rVV10", "starting_structure": "a calculated one from the Alexandria database"}, "ground_state": {"method": "r²SCAN+rVV10", "program": "dft", "energy_above_hull_meV_per_atom": 12, "magnetic_order": "none"}, "notes_on_the_results": {"notes": ["Every transition is moved up by 0.45 eV, which makes the least direct gap 3.43 eV, as in HSE06. The band gap in HSE06 is 3.28 eV, and without phonons nothing is absorbed between the two.", "The transition across r²SCAN+rVV10's least direct gap, at Γ, is forbidden or nearly so: its Kane energy 2|p|²/m is under 0.01 eV. The first transition at that point whose mean Kane energy is 1 eV or more lies 0.48 eV higher.", "Some polarisation reaches 1 per μm at 3.66 eV, and at 3.79 eV all of them do, a spread of 0.13 eV. By axis, it is first reached at 3.66 eV along a, 3.79 eV along b and 3.73 eV along c.", "Up to 10 eV, the mean ε₂, smoothed by 0.1 eV, has a peak of 11 at 6.3 eV."]}, "run_times": {"this_property": ["HSE06 single point with band energies (24 atoms, 18 k-points, bands at 7 k-points): 1.8 min on 32 vCPUs (Intel Xeon).", "r²SCAN+rVV10 single point with independent-particle optics (24 atoms, 32 k-points, 16-point k-mesh for the optics, 257 bands, k·p interpolation between the k-points): 6.7 min on 4 vCPUs (Intel Xeon).", "r²SCAN+rVV10 single point with independent-particle optics (24 atoms, 32 k-points, 1 k-point for the optics, 59 empty bands): 54 s on 16 vCPUs (Intel Xeon).", "Together these used 99 vCPU-minutes."]}}